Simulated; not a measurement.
{"formula": "MgPSeS2", "space_group": "C2/m", "property": "spin–orbit splittings at the band edges", "method": {"name": "r²SCAN with spin–orbit coupling", "program": "dft", "known_error": "In our tests on 11 semiconductors with no atom heavier than tellurium, r²SCAN's split-off energies were typically 5% under the measured ones (in Carrier and Wei, arXiv:cond-mat/0403409), while its gaps are usually too narrow, and its spin splittings have had only one test against measurement (Sakano et al., arXiv:1205.3005)."}, "notes": ["The bands, and so the gap, were made self-consistent with spin–orbit coupling, with no atom moved.", "The crystal has an inversion, which with time reversal keeps every level twofold, so no band's spins are split.", "Coordinates of k are in the reciprocal axes of the conventional cell.", "The remaining notes are on the crystal's structure and ground state.", "The gap in r²SCAN+rVV10 is typically 20 to 30% too narrow, by our tests."], "values": {"r²SCAN_gap_without_the_coupling_eV": 2.83, "r²SCAN_gap_with_the_coupling_eV": 2.81, "valence_top_at": "near k = (0.61, 0, −0.61)", "conduction_bottom_at": "near k = (0.65, 0, −0.44)", "valence_spin_splitting_meV": 0, "valence_spin_splitting_coefficient_α_eV_Å": 0, "conduction_spin_splitting_meV": 0, "conduction_spin_splitting_coefficient_α_eV_Å": 0}, "structure": {"cell": {"a": 6.222, "b": 10.607, "c": 6.987, "beta": 106.26}, "sites": [["Mg", "4g", 0, 0.1696, 0], ["P", "4i", 0.4397, 0, 0.836], ["Se", "4i", 0.2545, 0, 0.2606], ["S", "8j", 0.2409, 0.3385, 0.239]], "relaxed_in": "r²SCAN+rVV10", "starting_structure": "a calculated one from the Open Quantum Materials Database"}, "ground_state": {"method": "r²SCAN+rVV10", "program": "dft", "energy_above_hull_meV_per_atom": 5, "magnetic_order": "none"}, "notes_on_the_results": {"notes": ["Without the coupling, neither edge is a threefold level that lies clear of the other bands, so no split-off energy is given."]}, "run_times": {"this_property": ["r²SCAN single point, 2 runs (10 atoms): 9 s (45 k-points) and 19 s (180 k-points) on 4 vCPUs (AMD EPYC).", "r²SCAN single point with band energies (10 atoms, 45 k-points, bands at 99 k-points): 7 s on 16 vCPUs (AMD EPYC).", "r²SCAN single point with band energies, 2 runs (10 atoms, 45 k-points): 10 s (bands at 11 k-points) and 13 s (bands at 33 k-points) on 4 vCPUs (AMD EPYC).", "r²SCAN+SOC single point with band energies (10 atoms, 45 k-points, with a search for the band edges over many further k-points): 16 s on 16 vCPUs (AMD EPYC).", "Together these used 9.5 vCPU-minutes."]}}